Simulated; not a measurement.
{"material": "amorphous Hf₀.₅Nb₀.₅O₁.₃₇N₀.₅₉ on GaN", "family": "amorphous insulators on GaN and silicon carbide", "design": {"channel": "GaN", "host": "Nb", "guest": "Hf", "share": 0.5, "nitrogen": 0.3}, "what": "one periodic stack of amorphous Hf₀.₅Nb₀.₅O₁.₃₇N₀.₅₉ and GaN(0001), with two interfaces", "formula": "Ga120Hf18Nb18H18N144O54", "method": "Quenched from the melt with the learned potential PET-MAD, and partly relaxed in r²SCAN with the channel's inner planes held. The barriers use this stack's line-up, HSE06 edges for the channel, and dielectric-dependent PBE0 edges for the vibrating glass. The channel is two mirrored halves, whose backs are capped with hydrogen and face each other across a gap.", "check_against_measurements": {"summary": "Barriers for holes were compared with 18 photoemission values from three groups, mostly of simple oxides on GaN. A change of insulator within one group's values was 0.63 eV off, against 1.03 eV for predicting no change, but among the metal oxides alone it was hardly better than predicting no change. Barriers for electrons failed the same check (1.6 eV off, no better than no change), and oxynitrides, the interface's own dipole and the other properties are unchecked.", "properties": {"barrier for holes": {"bar": "missed, with an error in a change of 0.63 eV, where 0.5 was allowed and predicting no change gives 1.03", "least_change_taken_as_resolved": "0.65 eV"}}, "failed": {"barrier for electrons": "an error in a change of 1.63 eV, against a bar of 0.50 and 1.60 for predicting no change"}}, "known_limit": "Against 12 measured cases on GaN and SiC, ten of this method's conduction edges were within about 0.8 eV, as often high as low. MgO's was about 3 eV too low, and that of an oxide of Al and Ti 1.5 eV too high. So a change in the barrier for electrons between insulators was no better than predicting none.", "caveats": ["By our own rule, a cell is partly crystallised if its cations' strongest Bragg peak is over half a perfect crystal's. Glassy ones have 0.15 to 0.4 of it, and some lie between.", "The hybrid's gaps of these glasses can miss those of real films by about 2 eV either way. Silica's is 9.9 eV against a measured 8.9 (Afanas'ev and Stesmans, 2000), and MgO's barriers on GaN are 2.3 eV for holes and 0.1 for electrons, against a measured 1.2 and 2.8 (Supardan and colleagues, 2019)."], "against_photoemission": "This very pair wasn't compared. In the check's HfO₂ on GaN, the barrier for holes is 0.31 eV above the median of 2 series of measurements (whose values span 1.3 eV). Nitrogen moves the valence edge, and this design may miss by another amount.", "quench_ps": 13.8, "partly_crystallised": false, "strongest_bragg_peak_of_the_cations": 0.273, "barriers_ev": {"electrons": 0.425, "holes": 0.072}, "r2scan_gap_at_one_k_point_ev": 2.047, "largest_force_left_ev_angstrom": 0.061, "structure_from_learned_potential": {"lattice_angstrom": [[9.567, 5.524, 0.0], [-9.567, 5.524, 0.0], [0.0, 0.0, 45.042]], "sites_fractional": [["Ga", 0.9969, 0.4965, 0.6215], ["Ga", 0.1611, 0.831, 0.6214], ["Ga", 0.9909, 0.9945, 0.6245], ["Ga", 0.1588, 0.3303, 0.6235], ["Ga", 0.325, 0.6627, 0.6241], ["Ga", 0.3267, 0.1626, 0.6233], ["Ga", 0.4935, 0.4951, 0.6225], ["Ga", 0.6634, 0.8296, 0.6209], ["Ga", 0.4963, 0.9979, 0.623], ["Ga", 0.6634, 0.3317, 0.6216], ["Ga", 0.8277, 0.6636, 0.6225], ["Ga", 0.8285, 0.1653, 0.6211], ["N", 0.1636, 0.6667, 0.6082], ["N", 0.3306, 0.9993, 0.6091], ["N", 0.1593, 0.1625, 0.6099], ["N", 0.3271, 0.4966, 0.6094], ["N", 0.4946, 0.8292, 0.6089], ["N", 0.4932, 0.3277, 0.6087], ["N", 0.6601, 0.661, 0.6083], ["N", 0.8287, 0.9961, 0.608], ["N", 0.6608, 0.1645, 0.6086], ["N", 0.8309, 0.4992, 0.6085], ["N", 0.9928, 0.8306, 0.6087], ["N", 0.9969, 0.3305, 0.6072], ["Ga", 0.1668, 0.6668, 0.5651], ["Ga", 0.3335, 0.0004, 0.5653], ["Ga", 0.1654, 0.1661, 0.5659], ["Ga", 0.3323, 0.4997, 0.5657], ["Ga", 0.4989, 0.8326, 0.5654], ["Ga", 0.4988, 0.3324, 0.5652], ["Ga", 0.6659, 0.6657, 0.5649], ["Ga", 0.8335, 0.9995, 0.565], ["Ga", 0.6659, 0.1662, 0.5651], ["Ga", 0.8335, 0.5003, 0.5651], ["Ga", 0.9988, 0.8333, 0.5653], ["Ga", 0.0003, 0.3331, 0.5647], ["N", 0.0, 0.5, 0.5511], ["N", 0.1667, 0.8333, 0.5511], ["N", 0.0, 0.0, 0.5511], ["N", 0.1667, 0.3333, 0.5511], ["N", 0.3333, 0.6667, 0.5511], ["N", 0.3333, 0.1667, 0.5511], ["N", 0.5, 0.5, 0.5511], ["N", 0.6667, 0.8333, 0.5511], ["N", 0.5, 0.0, 0.5511], ["N", 0.6667, 0.3333, 0.5511], ["N", 0.8333, 0.6667, 0.5511], ["N", 0.8333, 0.1667, 0.5511], ["Ga", 0.0, 0.5, 0.5076], ["Ga", 0.1667, 0.8333, 0.5076], ["Ga", 0.0, 0.0, 0.5076], ["Ga", 0.1667, 0.3333, 0.5076], ["Ga", 0.3333, 0.6667, 0.5076], ["Ga", 0.3333, 0.1667, 0.5076], ["Ga", 0.5, 0.5, 0.5076], ["Ga", 0.6667, 0.8333, 0.5076], ["Ga", 0.5, 0.0, 0.5076], ["Ga", 0.6667, 0.3333, 0.5076], ["Ga", 0.8333, 0.6667, 0.5076], ["Ga", 0.8333, 0.1667, 0.5076], ["N", 0.1667, 0.6667, 0.4934], ["N", 0.3333, 1.0, 0.4934], ["N", 0.1667, 0.1667, 0.4934], ["N", 0.3333, 0.5, 0.4934], ["N", 0.5, 0.8333, 0.4934], ["N", 0.5, 0.3333, 0.4934], ["N", 0.6667, 0.6667, 0.4934], ["N", 0.8333, 1.0, 0.4934], ["N", 0.6667, 0.1667, 0.4934], ["N", 0.8333, 0.5, 0.4934], ["N", 0.0, 0.8333, 0.4934], ["N", 1.0, 0.3333, 0.4934], ["Ga", 0.1667, 0.6667, 0.4499], ["Ga", 0.3333, 1.0, 0.4499], ["Ga", 0.1667, 0.1667, 0.4499], ["Ga", 0.3333, 0.5, 0.4499], ["Ga", 0.5, 0.8333, 0.4499], ["Ga", 0.5, 0.3333, 0.4499], ["Ga", 0.6667, 0.6667, 0.4499], ["Ga", 0.8333, 1.0, 0.4499], ["Ga", 0.6667, 0.1667, 0.4499], ["Ga", 0.8333, 0.5, 0.4499], ["Ga", 0.0, 0.8333, 0.4499], ["Ga", 1.0, 0.3333, 0.4499], ["N", 0.0, 0.5, 0.4357], ["N", 0.1667, 0.8333, 0.4357], ["N", 0.0, 0.0, 0.4357], ["N", 0.1667, 0.3333, 0.4357], ["N", 0.3333, 0.6667, 0.4357], ["N", 0.3333, 0.1667, 0.4357], ["N", 0.5, 0.5, 0.4357], ["N", 0.6667, 0.8333, 0.4357], ["N", 0.5, 0.0, 0.4357], ["N", 0.6667, 0.3333, 0.4357], ["N", 0.8333, 0.6667, 0.4357], ["N", 0.8333, 0.1667, 0.4357], ["Ga", 0.0, 0.5, 0.3923], ["Ga", 0.1667, 0.8333, 0.3923], ["Ga", 0.0, 0.0, 0.3923], ["Ga", 0.1667, 0.3333, 0.3923], ["Ga", 0.3333, 0.6667, 0.3923], ["Ga", 0.3333, 0.1667, 0.3923], ["Ga", 0.5, 0.5, 0.3923], ["Ga", 0.6667, 0.8333, 0.3923], ["Ga", 0.5, 0.0, 0.3923], ["Ga", 0.6667, 0.3333, 0.3923], ["Ga", 0.8333, 0.6667, 0.3923], ["Ga", 0.8333, 0.1667, 0.3923], ["N", 0.1667, 0.6667, 0.3781], ["N", 0.3333, 1.0, 0.3781], ["N", 0.1667, 0.1667, 0.3781], ["N", 0.3333, 0.5, 0.3781], ["N", 0.5, 0.8333, 0.3781], ["N", 0.5, 0.3333, 0.3781], ["N", 0.6667, 0.6667, 0.3781], ["N", 0.8333, 1.0, 0.3781], ["N", 0.6667, 0.1667, 0.3781], ["N", 0.8333, 0.5, 0.3781], ["N", 0.0, 0.8333, 0.3781], ["N", 1.0, 0.3333, 0.3781], ["H", 0.3333, 1.0, 0.3554], ["H", 0.1667, 0.1667, 0.3554], ["H", 0.3333, 0.5, 0.3554], ["H", 0.5, 0.8333, 0.3554], ["H", 0.6667, 0.6667, 0.3554], ["H", 0.6667, 0.1667, 0.3554], ["H", 0.8333, 0.5, 0.3554], ["H", 0.0, 0.8333, 0.3554], ["H", 1.0, 0.3333, 0.3554], ["Ga", 0.9992, 0.5036, 0.997], ["Ga", 0.1657, 0.8333, 0.9994], ["Ga", 0.9993, 0.0025, 0.9999], ["Ga", 0.1669, 0.3344, 0.9985], ["Ga", 0.3319, 0.6644, 0.9975], ["Ga", 0.3269, 0.1665, 0.0033], ["Ga", 0.4935, 0.5005, 0.0029], ["Ga", 0.6667, 0.8373, 0.0038], ["Ga", 0.4983, 0.0052, 0.0013], ["Ga", 0.6627, 0.3358, 0.9993], ["Ga", 0.832, 0.6754, 0.9985], ["Ga", 0.8306, 0.1701, 0.999], ["N", 0.1663, 0.665, 0.0133], ["N", 0.3304, 0.0001, 0.0148], ["N", 0.1619, 0.1693, 0.0152], ["N", 0.3268, 0.5003, 0.0146], ["N", 0.4949, 0.8339, 0.0138], ["N", 0.497, 0.3335, 0.0151], ["N", 0.6644, 0.6681, 0.015], ["N", 0.8345, 0.0065, 0.0147], ["N", 0.6654, 0.1709, 0.0144], ["N", 0.8322, 0.5056, 0.0123], ["N", 0.9992, 0.8354, 0.0137], ["N", 0.0003, 0.3366, 0.0122], ["Ga", 0.1666, 0.6658, 0.0567], ["Ga", 0.3326, 0.9992, 0.0581], ["Ga", 0.1655, 0.1674, 0.0581], ["Ga", 0.3315, 0.5001, 0.0578], ["Ga", 0.498, 0.8326, 0.0576], ["Ga", 0.5004, 0.3332, 0.0582], ["Ga", 0.6673, 0.6666, 0.0583], ["Ga", 0.8346, 0.0021, 0.0579], ["Ga", 0.6671, 0.1675, 0.0577], ["Ga", 0.834, 0.5012, 0.0566], ["Ga", 0.0, 0.8334, 0.0573], ["Ga", 0.0006, 0.3343, 0.0565], ["N", 0.0, 0.5, 0.0719], ["N", 0.1667, 0.8333, 0.0719], ["N", 0.0, 0.0, 0.0719], ["N", 0.1667, 0.3333, 0.0719], ["N", 0.3333, 0.6667, 0.0719], ["N", 0.3333, 0.1667, 0.0719], ["N", 0.5, 0.5, 0.0719], ["N", 0.6667, 0.8333, 0.0719], ["N", 0.5, 0.0, 0.0719], ["N", 0.6667, 0.3333, 0.0719], ["N", 0.8333, 0.6667, 0.0719], ["N", 0.8333, 0.1667, 0.0719], ["Ga", 0.0, 0.5, 0.1153], ["Ga", 0.1667, 0.8333, 0.1153], ["Ga", 0.0, 0.0, 0.1153], ["Ga", 0.1667, 0.3333, 0.1153], ["Ga", 0.3333, 0.6667, 0.1153], ["Ga", 0.3333, 0.1667, 0.1153], ["Ga", 0.5, 0.5, 0.1153], ["Ga", 0.6667, 0.8333, 0.1153], ["Ga", 0.5, 0.0, 0.1153], ["Ga", 0.6667, 0.3333, 0.1153], ["Ga", 0.8333, 0.6667, 0.1153], ["Ga", 0.8333, 0.1667, 0.1153], ["N", 0.1667, 0.6667, 0.1295], ["N", 0.3333, 1.0, 0.1295], ["N", 0.1667, 0.1667, 0.1295], ["N", 0.3333, 0.5, 0.1295], ["N", 0.5, 0.8333, 0.1295], ["N", 0.5, 0.3333, 0.1295], ["N", 0.6667, 0.6667, 0.1295], ["N", 0.8333, 1.0, 0.1295], ["N", 0.6667, 0.1667, 0.1295], ["N", 0.8333, 0.5, 0.1295], ["N", 0.0, 0.8333, 0.1295], ["N", 1.0, 0.3333, 0.1295], ["Ga", 0.1667, 0.6667, 0.173], ["Ga", 0.3333, 1.0, 0.173], ["Ga", 0.1667, 0.1667, 0.173], ["Ga", 0.3333, 0.5, 0.173], ["Ga", 0.5, 0.8333, 0.173], ["Ga", 0.5, 0.3333, 0.173], ["Ga", 0.6667, 0.6667, 0.173], ["Ga", 0.8333, 1.0, 0.173], ["Ga", 0.6667, 0.1667, 0.173], ["Ga", 0.8333, 0.5, 0.173], ["Ga", 0.0, 0.8333, 0.173], ["Ga", 1.0, 0.3333, 0.173], ["N", 0.0, 0.5, 0.1872], ["N", 0.1667, 0.8333, 0.1872], ["N", 0.0, 0.0, 0.1872], ["N", 0.1667, 0.3333, 0.1872], ["N", 0.3333, 0.6667, 0.1872], ["N", 0.3333, 0.1667, 0.1872], ["N", 0.5, 0.5, 0.1872], ["N", 0.6667, 0.8333, 0.1872], ["N", 0.5, 0.0, 0.1872], ["N", 0.6667, 0.3333, 0.1872], ["N", 0.8333, 0.6667, 0.1872], ["N", 0.8333, 0.1667, 0.1872], ["Ga", 0.0, 0.5, 0.2306], ["Ga", 0.1667, 0.8333, 0.2306], ["Ga", 0.0, 0.0, 0.2306], ["Ga", 0.1667, 0.3333, 0.2306], ["Ga", 0.3333, 0.6667, 0.2306], ["Ga", 0.3333, 0.1667, 0.2306], ["Ga", 0.5, 0.5, 0.2306], ["Ga", 0.6667, 0.8333, 0.2306], ["Ga", 0.5, 0.0, 0.2306], ["Ga", 0.6667, 0.3333, 0.2306], ["Ga", 0.8333, 0.6667, 0.2306], ["Ga", 0.8333, 0.1667, 0.2306], ["N", 0.1667, 0.6667, 0.2449], ["N", 0.3333, 1.0, 0.2449], ["N", 0.1667, 0.1667, 0.2449], ["N", 0.3333, 0.5, 0.2449], ["N", 0.5, 0.8333, 0.2449], ["N", 0.5, 0.3333, 0.2449], ["N", 0.6667, 0.6667, 0.2449], ["N", 0.8333, 1.0, 0.2449], ["N", 0.6667, 0.1667, 0.2449], ["N", 0.8333, 0.5, 0.2449], ["N", 0.0, 0.8333, 0.2449], ["N", 1.0, 0.3333, 0.2449], ["H", 0.3333, 1.0, 0.2675], ["H", 0.1667, 0.1667, 0.2675], ["H", 0.3333, 0.5, 0.2675], ["H", 0.5, 0.8333, 0.2675], ["H", 0.6667, 0.6667, 0.2675], ["H", 0.6667, 0.1667, 0.2675], ["H", 0.8333, 0.5, 0.2675], ["H", 0.0, 0.8333, 0.2675], ["H", 1.0, 0.3333, 0.2675], ["O", 0.0873, 0.4828, 0.7875], ["N", 0.9466, 0.0903, 0.7694], ["O", 0.0254, 0.8911, 0.8478], ["O", 0.4976, 0.977, 0.6642], ["O", 0.6003, 0.6463, 0.8307], ["N", 0.9925, 0.5022, 0.9533], ["Nb", 0.4937, 0.8204, 0.6808], ["Hf", 0.4595, 0.1839, 0.934], ["N", 0.3273, 0.6634, 0.6671], ["Nb", 0.6665, 0.4902, 0.6868], ["O", 0.4241, 0.5195, 0.8814], ["N", 0.9999, 0.008, 0.9577], ["Hf", 0.7107, 0.3177, 0.8661], ["O", 0.5049, 0.8013, 0.7209], ["N", 0.3503, 0.6624, 0.9529], ["N", 0.2109, 0.5475, 0.8992], ["O", 0.7448, 0.9046, 0.8467], ["Hf", 0.8192, 0.8799, 0.9326], ["O", 0.6521, 0.6613, 0.7109], ["Nb", 0.2534, 0.7212, 0.7897], ["O", 0.164, 0.3307, 0.6666], ["N", 0.3659, 0.9184, 0.7958], ["O", 0.8641, 0.5484, 0.7745], ["Hf", 0.6013, 0.7259, 0.8775], ["O", 0.9688, 0.0515, 0.9049], ["Nb", 0.8138, 0.8292, 0.6947], ["O", 0.5027, 0.0131, 0.9591], ["O", 0.6769, 0.8732, 0.9631], ["N", 0.1617, 0.1563, 0.7166], ["N", 0.3166, 0.6153, 0.822], ["Hf", 0.5475, 0.786, 0.8141], ["O", 0.8028, 0.7022, 0.9571], ["O", 0.3664, 0.8557, 0.9137], ["O", 0.1928, 0.3259, 0.9557], ["O", 0.1686, 0.8112, 0.9597], ["O", 0.4318, 0.1749, 0.7522], ["O", 0.5565, 0.3696, 0.8567], ["O", 0.2528, 0.9515, 0.7178], ["O", 0.0569, 0.5757, 0.7176], ["Nb", 0.511, 0.8561, 0.9409], ["Nb", 0.2495, 0.6706, 0.8571], ["Hf", 0.2845, 0.9897, 0.763], ["O", 0.6721, 0.3616, 0.6623], ["O", 0.5783, 0.118, 0.846], ["O", 0.5683, 0.6557, 0.9217], ["Nb", 0.8883, 0.6499, 0.8826], ["O", 0.8208, 0.203, 0.9584], ["Hf", 0.607, 0.3516, 0.7543], ["O", 0.6554, 0.8189, 0.6631], ["N", 0.6516, 0.3412, 0.9566], ["O", 0.2014, 0.3063, 0.9013], ["O", 0.5065, 0.372, 0.714], ["N", 0.7737, 0.4865, 0.9048], ["Hf", 0.3288, 0.3294, 0.6928], ["Nb", 0.3631, 0.4972, 0.9248], ["O", 0.5391, 0.4933, 0.7708], ["Nb", 0.757, 0.9732, 0.7604], ["Hf", 0.5248, 0.4471, 0.8171], ["O", 0.0674, 0.7012, 0.8958], ["Hf", 0.3586, 0.2905, 0.8758], ["N", 0.1385, 0.7592, 0.7613], ["O", 0.3257, 0.4862, 0.7175], ["N", 0.8119, 0.7709, 0.8918], ["N", 0.8532, 0.1666, 0.6618], ["O", 0.5736, 0.1697, 0.9003], ["N", 0.9725, 0.9784, 0.6681], ["Hf", 0.499, 0.6218, 0.7437], ["O", 0.957, 0.7999, 0.716], ["Nb", 0.1591, 0.9856, 0.6892], ["O", 0.0242, 0.4904, 0.6607], ["Nb", 0.958, 0.1445, 0.688], ["O", 0.7664, 0.4887, 0.7209], ["N", 0.658, 0.9933, 0.7932], ["O", 0.2985, 0.1457, 0.9623], ["O", 0.1722, 0.0081, 0.7944], ["N", 0.077, 0.4678, 0.8479], ["O", 0.4784, 0.4941, 0.9626], ["Hf", 0.9349, 0.9998, 0.8615], ["N", 0.8096, 0.3035, 0.8241], ["O", 0.8359, 0.5389, 0.8468], ["O", 0.4217, 0.6986, 0.7739], ["O", 0.1531, 0.8606, 0.6615], ["N", 0.4616, 0.3618, 0.9168], ["Nb", 0.2051, 0.9421, 0.8316], ["N", 0.1308, 0.7092, 0.8244], ["Hf", 0.1731, 0.6804, 0.932], ["Nb", 0.832, 0.3517, 0.9362], ["O", 0.3329, 0.3635, 0.8318], ["O", 0.2653, 0.1101, 0.9076], ["O", 0.7031, 0.2367, 0.763], ["O", 0.6914, 0.7871, 0.7677], ["O", 0.4868, 0.4649, 0.6635], ["Nb", 0.0612, 0.363, 0.8822], ["N", 0.6299, 0.9056, 0.9065], ["O", 0.5779, 0.3103, 0.8], ["O", 0.2973, 0.152, 0.6659], ["O", 0.0482, 0.2131, 0.85], ["N", 0.8117, 0.9817, 0.7136], ["Nb", 0.0973, 0.2309, 0.7483], ["O", 0.2253, 0.3415, 0.7767], ["N", 0.8762, 0.3123, 0.8948], ["O", 0.3, 0.1141, 0.8494], ["N", 0.4744, 0.7926, 0.8568], ["Hf", 0.9498, 0.5108, 0.8119], ["Nb", 0.9726, 0.6509, 0.74], ["Hf", 0.1491, 0.5019, 0.6906], ["O", 0.0261, 0.3089, 0.7181], ["Hf", 0.4995, 0.9684, 0.8788], ["O", 0.3023, 0.8799, 0.8607], ["Nb", 0.1503, 0.1493, 0.9351], ["Hf", 0.1754, 0.3993, 0.8164], ["O", 0.795, 0.6586, 0.664], ["Nb", 0.6557, 0.1714, 0.803], ["Hf", 0.6474, 0.5169, 0.9368]]}, "structure_after_r2scan": {"lattice_angstrom": [[9.567, 5.524, 0.0], [-9.567, 5.524, 0.0], [0.0, 0.0, 45.042]], "sites_fractional": [["Ga", 0.0007, 0.4942, 0.6225], ["Ga", 0.1642, 0.829, 0.6219], ["Ga", 0.9949, 0.9925, 0.6244], ["Ga", 0.1623, 0.3273, 0.6239], ["Ga", 0.3284, 0.6604, 0.6246], ["Ga", 0.3292, 0.1591, 0.6238], ["Ga", 0.4968, 0.4925, 0.623], ["Ga", 0.6669, 0.8275, 0.6211], ["Ga", 0.4992, 0.995, 0.6239], ["Ga", 0.666, 0.3291, 0.6217], ["Ga", 0.8311, 0.661, 0.6224], ["Ga", 0.8316, 0.1629, 0.6222], ["N", 0.1664, 0.6646, 0.6086], ["N", 0.3337, 0.9966, 0.6092], ["N", 0.1629, 0.1604, 0.6098], ["N", 0.3302, 0.494, 0.6097], ["N", 0.4979, 0.8272, 0.6091], ["N", 0.4958, 0.3252, 0.6088], ["N", 0.663, 0.6586, 0.6084], ["N", 0.8318, 0.9944, 0.6082], ["N", 0.6638, 0.1617, 0.6089], ["N", 0.8345, 0.4966, 0.6087], ["N", 0.9962, 0.8284, 0.6087], ["N", 0.9998, 0.328, 0.6077], ["Ga", 0.1671, 0.6665, 0.5654], ["Ga", 0.334, 0.0001, 0.5656], ["Ga", 0.1659, 0.166, 0.566], ["Ga", 0.3327, 0.4993, 0.5659], ["Ga", 0.4992, 0.8324, 0.5656], ["Ga", 0.499, 0.332, 0.5654], ["Ga", 0.6661, 0.6654, 0.5651], ["Ga", 0.8338, 0.9996, 0.5652], ["Ga", 0.6662, 0.1657, 0.5654], ["Ga", 0.8341, 0.5, 0.5653], ["Ga", 0.9993, 0.8331, 0.5654], ["Ga", 0.0006, 0.3328, 0.5651], ["N", 0.0, 0.5, 0.5511], ["N", 0.1667, 0.8333, 0.5511], ["N", 0.0, 0.0, 0.5511], ["N", 0.1667, 0.3333, 0.5511], ["N", 0.3333, 0.6667, 0.5511], ["N", 0.3333, 0.1667, 0.5511], ["N", 0.5, 0.5, 0.5511], ["N", 0.6667, 0.8333, 0.5511], ["N", 0.5, 0.0, 0.5511], ["N", 0.6667, 0.3333, 0.5511], ["N", 0.8333, 0.6667, 0.5511], ["N", 0.8333, 0.1667, 0.5511], ["Ga", 0.0, 0.5, 0.5076], ["Ga", 0.1667, 0.8333, 0.5076], ["Ga", 0.0, 0.0, 0.5076], ["Ga", 0.1667, 0.3333, 0.5076], ["Ga", 0.3333, 0.6667, 0.5076], ["Ga", 0.3333, 0.1667, 0.5076], ["Ga", 0.5, 0.5, 0.5076], ["Ga", 0.6667, 0.8333, 0.5076], ["Ga", 0.5, 0.0, 0.5076], ["Ga", 0.6667, 0.3333, 0.5076], ["Ga", 0.8333, 0.6667, 0.5076], ["Ga", 0.8333, 0.1667, 0.5076], ["N", 0.1667, 0.6667, 0.4934], ["N", 0.3333, 1.0, 0.4934], ["N", 0.1667, 0.1667, 0.4934], ["N", 0.3333, 0.5, 0.4934], ["N", 0.5, 0.8333, 0.4934], ["N", 0.5, 0.3333, 0.4934], ["N", 0.6667, 0.6667, 0.4934], ["N", 0.8333, 1.0, 0.4934], ["N", 0.6667, 0.1667, 0.4934], ["N", 0.8333, 0.5, 0.4934], ["N", 0.0, 0.8333, 0.4934], ["N", 1.0, 0.3333, 0.4934], ["Ga", 0.1667, 0.6667, 0.4499], ["Ga", 0.3333, 1.0, 0.4499], ["Ga", 0.1667, 0.1667, 0.4499], ["Ga", 0.3333, 0.5, 0.4499], ["Ga", 0.5, 0.8333, 0.4499], ["Ga", 0.5, 0.3333, 0.4499], ["Ga", 0.6667, 0.6667, 0.4499], ["Ga", 0.8333, 1.0, 0.4499], ["Ga", 0.6667, 0.1667, 0.4499], ["Ga", 0.8333, 0.5, 0.4499], ["Ga", 0.0, 0.8333, 0.4499], ["Ga", 1.0, 0.3333, 0.4499], ["N", 0.0, 0.5, 0.4357], ["N", 0.1667, 0.8333, 0.4357], ["N", 0.0, 0.0, 0.4357], ["N", 0.1667, 0.3333, 0.4357], ["N", 0.3333, 0.6667, 0.4357], ["N", 0.3333, 0.1667, 0.4357], ["N", 0.5, 0.5, 0.4357], ["N", 0.6667, 0.8333, 0.4357], ["N", 0.5, 0.0, 0.4357], ["N", 0.6667, 0.3333, 0.4357], ["N", 0.8333, 0.6667, 0.4357], ["N", 0.8333, 0.1667, 0.4357], ["Ga", 0.0, 0.5, 0.3923], ["Ga", 0.1667, 0.8333, 0.3923], ["Ga", 0.0, 0.0, 0.3923], ["Ga", 0.1667, 0.3333, 0.3923], ["Ga", 0.3333, 0.6667, 0.3923], ["Ga", 0.3333, 0.1667, 0.3923], ["Ga", 0.5, 0.5, 0.3923], ["Ga", 0.6667, 0.8333, 0.3923], ["Ga", 0.5, 0.0, 0.3923], ["Ga", 0.6667, 0.3333, 0.3923], ["Ga", 0.8333, 0.6667, 0.3923], ["Ga", 0.8333, 0.1667, 0.3923], ["N", 0.1667, 0.6667, 0.3781], ["N", 0.3333, 1.0, 0.3781], ["N", 0.1667, 0.1667, 0.3781], ["N", 0.3333, 0.5, 0.3781], ["N", 0.5, 0.8333, 0.3781], ["N", 0.5, 0.3333, 0.3781], ["N", 0.6667, 0.6667, 0.3781], ["N", 0.8333, 1.0, 0.3781], ["N", 0.6667, 0.1667, 0.3781], ["N", 0.8333, 0.5, 0.3781], ["N", 0.0, 0.8333, 0.3781], ["N", 1.0, 0.3333, 0.3781], ["H", 0.3333, 1.0, 0.3554], ["H", 0.1667, 0.1667, 0.3554], ["H", 0.3333, 0.5, 0.3554], ["H", 0.5, 0.8333, 0.3554], ["H", 0.6667, 0.6667, 0.3554], ["H", 0.6667, 0.1667, 0.3554], ["H", 0.8333, 0.5, 0.3554], ["H", 0.0, 0.8333, 0.3554], ["H", 1.0, 0.3333, 0.3554], ["Ga", 0.004, 0.5073, 0.9972], ["Ga", 0.1696, 0.8371, 0.9993], ["Ga", 0.0045, 0.007, 0.0004], ["Ga", 0.1724, 0.3379, 0.9988], ["Ga", 0.3358, 0.6685, 0.9974], ["Ga", 0.3328, 0.1696, 0.0035], ["Ga", 0.4996, 0.5055, 0.0014], ["Ga", 0.6711, 0.8406, 0.0032], ["Ga", 0.5028, 0.0069, 0.0005], ["Ga", 0.668, 0.3419, 0.9981], ["Ga", 0.8349, 0.6779, 0.9992], ["Ga", 0.8342, 0.1744, 0.9991], ["N", 0.1701, 0.6692, 0.0135], ["N", 0.3352, 0.0028, 0.0148], ["N", 0.1679, 0.1728, 0.0154], ["N", 0.3327, 0.504, 0.0143], ["N", 0.5002, 0.8372, 0.014], ["N", 0.5018, 0.3383, 0.0146], ["N", 0.6682, 0.6721, 0.0153], ["N", 0.8385, 0.0102, 0.0146], ["N", 0.6685, 0.175, 0.014], ["N", 0.8367, 0.509, 0.0126], ["N", 0.0033, 0.8389, 0.0139], ["N", 0.0051, 0.3397, 0.0124], ["Ga", 0.1671, 0.6663, 0.0567], ["Ga", 0.3333, 0.9994, 0.0579], ["Ga", 0.1663, 0.1678, 0.0582], ["Ga", 0.3326, 0.5006, 0.0574], ["Ga", 0.4987, 0.8331, 0.0574], ["Ga", 0.5013, 0.3343, 0.0578], ["Ga", 0.6673, 0.667, 0.0581], ["Ga", 0.8348, 0.0024, 0.0578], ["Ga", 0.667, 0.168, 0.0572], ["Ga", 0.8342, 0.5014, 0.0565], ["Ga", 0.0005, 0.8337, 0.0573], ["Ga", 0.0012, 0.3347, 0.0565], ["N", 0.0, 0.5, 0.0719], ["N", 0.1667, 0.8333, 0.0719], ["N", 0.0, 0.0, 0.0719], ["N", 0.1667, 0.3333, 0.0719], ["N", 0.3333, 0.6667, 0.0719], ["N", 0.3333, 0.1667, 0.0719], ["N", 0.5, 0.5, 0.0719], ["N", 0.6667, 0.8333, 0.0719], ["N", 0.5, 0.0, 0.0719], ["N", 0.6667, 0.3333, 0.0719], ["N", 0.8333, 0.6667, 0.0719], ["N", 0.8333, 0.1667, 0.0719], ["Ga", 0.0, 0.5, 0.1153], ["Ga", 0.1667, 0.8333, 0.1153], ["Ga", 0.0, 0.0, 0.1153], ["Ga", 0.1667, 0.3333, 0.1153], ["Ga", 0.3333, 0.6667, 0.1153], ["Ga", 0.3333, 0.1667, 0.1153], ["Ga", 0.5, 0.5, 0.1153], ["Ga", 0.6667, 0.8333, 0.1153], ["Ga", 0.5, 0.0, 0.1153], ["Ga", 0.6667, 0.3333, 0.1153], ["Ga", 0.8333, 0.6667, 0.1153], ["Ga", 0.8333, 0.1667, 0.1153], ["N", 0.1667, 0.6667, 0.1295], ["N", 0.3333, 1.0, 0.1295], ["N", 0.1667, 0.1667, 0.1295], ["N", 0.3333, 0.5, 0.1295], ["N", 0.5, 0.8333, 0.1295], ["N", 0.5, 0.3333, 0.1295], ["N", 0.6667, 0.6667, 0.1295], ["N", 0.8333, 1.0, 0.1295], ["N", 0.6667, 0.1667, 0.1295], ["N", 0.8333, 0.5, 0.1295], ["N", 0.0, 0.8333, 0.1295], ["N", 1.0, 0.3333, 0.1295], ["Ga", 0.1667, 0.6667, 0.173], ["Ga", 0.3333, 1.0, 0.173], ["Ga", 0.1667, 0.1667, 0.173], ["Ga", 0.3333, 0.5, 0.173], ["Ga", 0.5, 0.8333, 0.173], ["Ga", 0.5, 0.3333, 0.173], ["Ga", 0.6667, 0.6667, 0.173], ["Ga", 0.8333, 1.0, 0.173], ["Ga", 0.6667, 0.1667, 0.173], ["Ga", 0.8333, 0.5, 0.173], ["Ga", 0.0, 0.8333, 0.173], ["Ga", 1.0, 0.3333, 0.173], ["N", 0.0, 0.5, 0.1872], ["N", 0.1667, 0.8333, 0.1872], ["N", 0.0, 0.0, 0.1872], ["N", 0.1667, 0.3333, 0.1872], ["N", 0.3333, 0.6667, 0.1872], ["N", 0.3333, 0.1667, 0.1872], ["N", 0.5, 0.5, 0.1872], ["N", 0.6667, 0.8333, 0.1872], ["N", 0.5, 0.0, 0.1872], ["N", 0.6667, 0.3333, 0.1872], ["N", 0.8333, 0.6667, 0.1872], ["N", 0.8333, 0.1667, 0.1872], ["Ga", 0.0, 0.5, 0.2306], ["Ga", 0.1667, 0.8333, 0.2306], ["Ga", 0.0, 0.0, 0.2306], ["Ga", 0.1667, 0.3333, 0.2306], ["Ga", 0.3333, 0.6667, 0.2306], ["Ga", 0.3333, 0.1667, 0.2306], ["Ga", 0.5, 0.5, 0.2306], ["Ga", 0.6667, 0.8333, 0.2306], ["Ga", 0.5, 0.0, 0.2306], ["Ga", 0.6667, 0.3333, 0.2306], ["Ga", 0.8333, 0.6667, 0.2306], ["Ga", 0.8333, 0.1667, 0.2306], ["N", 0.1667, 0.6667, 0.2449], ["N", 0.3333, 1.0, 0.2449], ["N", 0.1667, 0.1667, 0.2449], ["N", 0.3333, 0.5, 0.2449], ["N", 0.5, 0.8333, 0.2449], ["N", 0.5, 0.3333, 0.2449], ["N", 0.6667, 0.6667, 0.2449], ["N", 0.8333, 1.0, 0.2449], ["N", 0.6667, 0.1667, 0.2449], ["N", 0.8333, 0.5, 0.2449], ["N", 0.0, 0.8333, 0.2449], ["N", 1.0, 0.3333, 0.2449], ["H", 0.3333, 1.0, 0.2675], ["H", 0.1667, 0.1667, 0.2675], ["H", 0.3333, 0.5, 0.2675], ["H", 0.5, 0.8333, 0.2675], ["H", 0.6667, 0.6667, 0.2675], ["H", 0.6667, 0.1667, 0.2675], ["H", 0.8333, 0.5, 0.2675], ["H", 0.0, 0.8333, 0.2675], ["H", 1.0, 0.3333, 0.2675], ["O", 0.0926, 0.4788, 0.7877], ["N", 0.9618, 0.0768, 0.7708], ["O", 0.0002, 0.8474, 0.8496], ["O", 0.5048, 0.9727, 0.6648], ["O", 0.6104, 0.6574, 0.8295], ["N", 0.0028, 0.5114, 0.9538], ["Nb", 0.5016, 0.8152, 0.6812], ["Hf", 0.4766, 0.203, 0.933], ["N", 0.3366, 0.6572, 0.6672], ["Nb", 0.676, 0.4852, 0.6869], ["O", 0.4199, 0.5143, 0.8789], ["N", 0.012, 0.0201, 0.9584], ["Hf", 0.7236, 0.3212, 0.8665], ["O", 0.5119, 0.7913, 0.721], ["N", 0.35, 0.668, 0.9541], ["N", 0.2251, 0.5605, 0.8997], ["O", 0.7901, 0.9178, 0.8544], ["Hf", 0.835, 0.8871, 0.9335], ["O", 0.6686, 0.6576, 0.7108], ["Nb", 0.2576, 0.7014, 0.7865], ["O", 0.1692, 0.3209, 0.6669], ["N", 0.4017, 0.8874, 0.7879], ["O", 0.8722, 0.5467, 0.7734], ["Hf", 0.6207, 0.7495, 0.8747], ["O", 0.9928, 0.0376, 0.9039], ["Nb", 0.8258, 0.8283, 0.6937], ["O", 0.5106, 0.0101, 0.9588], ["O", 0.6866, 0.8787, 0.9624], ["N", 0.176, 0.1468, 0.7173], ["N", 0.3252, 0.6178, 0.8217], ["Hf", 0.5413, 0.7795, 0.8086], ["O", 0.8092, 0.7106, 0.9586], ["O", 0.3776, 0.8564, 0.9116], ["O", 0.2068, 0.3315, 0.9567], ["O", 0.1751, 0.8216, 0.9594], ["O", 0.4661, 0.1713, 0.7555], ["O", 0.5555, 0.3586, 0.8571], ["O", 0.2735, 0.9508, 0.7184], ["O", 0.0794, 0.5753, 0.7193], ["Nb", 0.5193, 0.855, 0.9391], ["Nb", 0.2625, 0.6809, 0.8555], ["Hf", 0.3172, 0.9834, 0.7637], ["O", 0.6777, 0.3546, 0.6624], ["O", 0.5912, 0.1257, 0.8445], ["O", 0.548, 0.6742, 0.9192], ["Nb", 0.893, 0.6495, 0.8819], ["O", 0.8271, 0.2128, 0.9589], ["Hf", 0.6361, 0.356, 0.7553], ["O", 0.663, 0.815, 0.6631], ["N", 0.6649, 0.3597, 0.9553], ["O", 0.1991, 0.3055, 0.9021], ["O", 0.5182, 0.3701, 0.7152], ["N", 0.7829, 0.4796, 0.9035], ["Hf", 0.3397, 0.3193, 0.6927], ["Nb", 0.3689, 0.5024, 0.9244], ["O", 0.5578, 0.4901, 0.771], ["Nb", 0.771, 0.9709, 0.7613], ["Hf", 0.5522, 0.4575, 0.8178], ["O", 0.0737, 0.7076, 0.8954], ["Hf", 0.362, 0.303, 0.8744], ["N", 0.1412, 0.7604, 0.7629], ["O", 0.3317, 0.4745, 0.7165], ["N", 0.7903, 0.7303, 0.8993], ["N", 0.8565, 0.1629, 0.6627], ["O", 0.5857, 0.1761, 0.9], ["N", 0.9798, 0.977, 0.6676], ["Hf", 0.5075, 0.6039, 0.7423], ["O", 0.9772, 0.8051, 0.7148], ["Nb", 0.1677, 0.9757, 0.6912], ["O", 0.0344, 0.4873, 0.6614], ["Nb", 0.9648, 0.1413, 0.6877], ["O", 0.7832, 0.486, 0.7197], ["N", 0.6818, 0.9963, 0.7949], ["O", 0.3149, 0.1546, 0.9624], ["O", 0.2141, 0.0036, 0.7976], ["N", 0.0929, 0.4843, 0.8477], ["O", 0.5023, 0.5196, 0.9614], ["Hf", 0.9892, 0.03, 0.8605], ["N", 0.8359, 0.3062, 0.8262], ["O", 0.8333, 0.5368, 0.8451], ["O", 0.409, 0.6541, 0.7718], ["O", 0.161, 0.855, 0.6622], ["N", 0.4671, 0.378, 0.9166], ["Nb", 0.1864, 0.9239, 0.8355], ["N", 0.1424, 0.7148, 0.8236], ["Hf", 0.1815, 0.69, 0.9322], ["Nb", 0.8437, 0.3619, 0.936], ["O", 0.3544, 0.3697, 0.8285], ["O", 0.2882, 0.1247, 0.9077], ["O", 0.7373, 0.2441, 0.7638], ["O", 0.6843, 0.7808, 0.7688], ["O", 0.4953, 0.4603, 0.6638], ["Nb", 0.0774, 0.3821, 0.8827], ["N", 0.6455, 0.9222, 0.905], ["O", 0.6183, 0.3281, 0.801], ["O", 0.3033, 0.1451, 0.6659], ["O", 0.0721, 0.2396, 0.8488], ["N", 0.8239, 0.9757, 0.7141], ["Nb", 0.1068, 0.2201, 0.7485], ["O", 0.2306, 0.3372, 0.7763], ["N", 0.8903, 0.3166, 0.8952], ["O", 0.2129, 0.0956, 0.8534], ["N", 0.4909, 0.8094, 0.8531], ["Hf", 0.9581, 0.514, 0.8122], ["Nb", 0.9871, 0.6511, 0.7394], ["Hf", 0.1591, 0.4945, 0.6912], ["O", 0.0332, 0.2983, 0.719], ["Hf", 0.5168, 0.9782, 0.8781], ["O", 0.3158, 0.9015, 0.8596], ["Nb", 0.1673, 0.1568, 0.9355], ["Hf", 0.1878, 0.4001, 0.8163], ["O", 0.8036, 0.6532, 0.6637], ["Nb", 0.6876, 0.1803, 0.8038], ["Hf", 0.6642, 0.5409, 0.9323]]}, "definitions": "The barrier for holes is the channel's valence edge less the insulator's, and that for electrons is the insulator's conduction edge less the channel's. By our own rule, the glass's valence edge passes over one filled level for every 20 anions, which in oxides usually puts it 0.2 to 0.7 eV under the highest, and with nitrogen can put it further. Its conduction edge passes over up to as many empty levels that are spread over fewer than ten atoms.", "run_times": ["r²SCAN and HSE06 on the channel's crystal (4 atoms): 11 s on 16 vCPUs (Intel Xeon).", "melt, quench and vibrations of the glass with PET-MAD, 6 runs (101 atoms): 1,695 to 5,231 s each on 4 vCPUs (AMD EPYC).", "r²SCAN relaxation of the glass in the DFT code, 6 runs (101 atoms): 303 to 1,516 s each on 16 vCPUs (Intel Xeon).", "levels of the glass in the DFT code, once with HSE06 and twice with dielectric-dependent PBE0, 6 runs (101 atoms): 376 to 918 s each on 16 vCPUs (Intel Xeon).", "melt and quench of the insulator on the channel with PET-MAD, 10 runs (282 atoms): 659 to 2,137 s each on 16 vCPUs (AMD EPYC, Intel Xeon).", "r²SCAN relaxation of the stack in the DFT code, 10 runs (372 atoms): 440 to 1,296 s each on 16 vCPUs (Intel Xeon)."]}